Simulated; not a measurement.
{"formula": "BiOCl", "space_group": "P4/nmm", "property": "the optical frequencies, with the atoms that move in each", "method": {"name": "lattice dynamics at Γ, starting from the crystal as relaxed in HSEsol", "program": "our DFT code", "run_in": "HSEsol", "as_run": ["Our DFT code calculated the vibrations at Γ by perturbation theory in HSEsol, for the relaxed crystal."], "in_general": "The harmonic frequencies at the zone centre of the primitive cell are calculated in the ground state's own method and magnetic order, for a metal or an insulator. They leave out the longitudinal shift, anharmonicity and the rest of the zone, so they can't show that a crystal is stable. Against 15 or more crystals' measurements, r²SCAN's and HSE06's highest frequency was typically 2 or 3% off, more if soft. Our DFT code gives the force constants, or VASP the forces on displaced atoms, from which our own scripts take them. The scripts impose the crystal's symmetry and the acoustic sum rule, and find the modes."}, "notes": ["Our DFT code calculated the vibrations at Γ by perturbation theory in HSEsol, for the relaxed crystal."], "structure": {"origin_choice": 2, "cell": {"a": 3.848, "c": 7.435}, "sites": [["Bi", "2c", 0.25, 0.25, 0.1674], ["O", "2a", 0.75, 0.25, 0], ["Cl", "2c", 0.25, 0.25, 0.654]], "relaxed_in": "HSEsol", "starting_structure": "a measured one from the Crystallography Open Database"}, "values": {"lowest_optical_vibration_at_Γ_in_cm⁻¹": 70, "highest_vibration_at_Γ_without_the_longitudinal_shift_in_cm⁻¹": 504}, "notes_on_the_results": {"notes": ["Optical vibrations at Γ in cm⁻¹, each with the element that has the largest share of its kinetic energy: 70 (×2, 100% Bi), 88 (×2, 79% Cl), 135 (84% Cl), 143 (×2, 100% Cl), 147 (68% Bi), 201 (68% Cl), 294 (×2, 90% O), 412 (100% O), 461 (×2, 100% O), 504 (94% O). In a polar crystal these are the transverse frequencies.", "Each element's frequency in cm⁻¹, if one of its atoms moved in every primitive cell, all in step, with the other atoms held, as a root mean square over sites and directions: Bi 98, O 406 and Cl 143. That leaves out the forces between an atom and its own copies, the nearest 3.8 Å away, so an atom that moved alone could be far faster. The root mean square of all the frequencies at Γ, with the three acoustic ones as zero, is 255 cm⁻¹."]}, "run_times": {"this_calculation": ["Our DFT code, HSEsol DFPT Γ-point phonons with their ground state (6 atoms, 72 k-points): 1.8 min on 16 vCPUs (AMD EPYC)."]}}